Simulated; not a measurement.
{"formula": "Zr3Rh2Pd", "space_group": "Cmmm", "property": "electric field gradients and quadrupole couplings", "method": {"name": "r²SCAN", "program": "our DFT code", "known_error": "In our tests on 74 crystals, 83 quadrupole couplings of various elements lay typically 10% from the measured ones, and within 25% four times in five, though small ones can be far off."}, "notes": ["The gradients are for atoms at rest. Vzz is the tensor's principal value of largest size. A coupling is the size of eQVzz/h, for the isotope's tabulated quadrupole moment Q (Stone, IAEA, INDC(NDS)-0833, 2021). A site's number counts its element's sites in the structure's order.", "The gradient at Pd is what is left of large parts that cancel. In our repeats of gradients over 0.3 × 10²¹ V/m² that passed our other checks, our DFT code's and VASP's sizes differed by over a quarter at 3 of 36 sites of Pd and 12 of 55 of Pt."], "caution": "Some of these results are doubtful; see the notes after them.", "values": {"sites": {"Zr1": {"Vzz_1e21_V_per_m2": -2.49, "asymmetry": 0.02, "isotope": "91Zr", "quadrupole_coupling_size_MHz": 10.6, "highest_NQR_line_MHz": 3.17}, "Zr2": {"Vzz_1e21_V_per_m2": -1.54, "asymmetry": 0.45, "isotope": "91Zr", "quadrupole_coupling_size_MHz": 6.56, "highest_NQR_line_MHz": 1.9}, "Rh": {"Vzz_1e21_V_per_m2": 1.19, "asymmetry": 0.27}, "Pd": {"Vzz_1e21_V_per_m2": 1.56, "asymmetry": 0.64, "Vzz_axis": "along a", "isotope": "105Pd", "quadrupole_coupling_size_MHz": 24.9, "highest_NQR_line_MHz": 7.0}}}, "structure": {"cell": {"a": 4.741, "b": 14.196, "c": 3.2}, "sites": [["Zr", "2a", 0, 0, 0], ["Zr", "4i", 0, 0.3288, 0], ["Rh", "4j", 0, 0.1621, 0.5], ["Pd", "2c", 0.5, 0, 0.5]], "relaxed_in": "r²SCAN", "starting_structure": "a calculated one from the Alexandria database"}, "ground_state": {"method": "r²SCAN", "program": "our DFT code", "energy_above_hull_meV_per_atom": 86, "magnetic_order": "none"}, "notes_on_the_results": {"notes": ["By Löwdin's projections, Pd's d orbitals hold 9.24 electrons, and dxy + dx²−y² − (dxz + dyz)/2 − dz² is +0.01, with z along the axis of Vzz. These counts move charge from anions to cations, so they compare only between sites with like neighbours, and to about 0.03 electron. A positive imbalance makes Vzz more positive, but uneven p orbitals, which aren't counted, often outweigh it.", "At Zr1, Zr2 and Rh, a coarser mesh of k-points may change the gradient by up to a quarter, or by 0.04 × 10²¹ V/m² where it is small."]}, "run_times": {"this_property": ["Our DFT code, r²SCAN single point with electric field gradients (6 atoms, 3,456 k-points): 27 s on 16 vCPUs (Intel Xeon).", "Our DFT code, r²SCAN single point with electric field gradients (6 atoms, 1,800 k-points): 50 s on 4 vCPUs (Intel Xeon).", "Our DFT code, r²SCAN single point (6 atoms, 864 k-points): 37 s on 4 vCPUs (Intel Xeon).", "Together these used 13 vCPU-minutes."]}}